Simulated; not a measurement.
{"formula": "InCrF6", "space_group": "C2/m", "property": "band gap", "method": {"name": "HSE06, without phonons or spin–orbit coupling", "program": "dft", "known_error": "In our tests on 44 magnetic insulators of 3d metals, HSE06 missed the measured gap, mostly an edge of absorption, by 0.7 eV on average, and was usually too wide."}, "notes": ["HSE06's band edges were sought on its k-mesh, at points where the ground state's bands lie at or near their edges, and where its own levels pointed to a narrower gap. So a place that symmetry doesn't fix is usually taken from those bands, and is only rough.", "Excitations within a partly filled d shell can absorb light far below this gap.", "HSE06 with spin–orbit coupling isn't set up here for magnets.", "Spin–orbit coupling, which is left out, may change this gap.", "Coordinates of k are in the reciprocal axes of the conventional cell.", "The remaining notes are on the crystal's structure and ground state.", "r²SCAN+U+rVV10 can choose the wrong magnetic order, or give one to a crystal that really has none."], "caution": "The crystal's structure or ground state is in some doubt; see the notes after the results.", "values": {"band_gap_eV": 5.28, "gap_type": "direct", "valence_top_at": "near k = (0.47, 0, −0.48)", "conduction_bottom_at": "near k = (0.47, 0, −0.48)", "least_direct_gap_eV": 5.28, "band_gap_with_spin_orbit_eV": null, "sizes_of_the_largest_moments_within_atomic_spheres_μB": {"Cr": 2.42}}, "structure": {"cell": {"a": 5.073, "b": 8.087, "c": 5.015, "beta": 102.94}, "sites": [["In", "2a", 0, 0, 0], ["Cr", "2d", 0, 0.5, 0.5], ["F", "4i", 0.2416, 0, 0.7208], ["F", "8j", 0.2192, 0.345, 0.7449]], "relaxed_in": "r²SCAN+U+rVV10 (U = 1 eV on Cr)", "starting_structure": "a calculated one from the Alexandria database"}, "ground_state": {"method": "r²SCAN+U+rVV10", "program": "dft", "energy_above_hull_meV_per_atom": 66, "band_gap_eV": 3.59, "magnetic_order": "ferromagnetic", "kind_of_order_is_decided_in_this_method": false}, "notes_on_the_results": {"notes": ["Both edges belong to the majority spin.", "The valence bands are as high at the zone-boundary point k = (0, 1, 0), to within 0.01 eV.", "The remaining notes are on the crystal's structure and ground state.", "Another structure of this formula, one from Alexandria in space group R-3, lies 65 meV per atom below the crystal.", "The magnetic order is undecided, since the lowest states are too close to rank with confidence."]}, "run_times": {"this_property": ["HSE06 single point with band energies (8 atoms, 63 k-points, bands at 7 k-points, spin-polarised): 19 s on 16 vCPUs (AMD EPYC)."]}}